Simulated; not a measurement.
{"formula": "LiIO4", "space_group": "P2_1/c", "property": "Bader charges", "method": {"name": "r²SCAN, with Bader's analysis of the density", "program": "our DFT code", "known_error": "In our tests on over 100 crystals, our DFT code's and VASP's mean charges of an element differed by 0.01 e in the median, and by about 0.3 e at most, in perchlorates, where our DFT code's match a calculation with all the electrons."}, "notes": ["A Bader charge is not an oxidation state: in a salt it's usually smaller, and in an alloy it also counts how the atoms share the space.", "Our own script averages the atoms' charges, and gives any maximum of the density on a bond between two like atoms of a non-metal or metalloid to those atoms.", "The values leave out spin–orbit coupling.", "The remaining notes are on the crystal's structure and ground state.", "The gap in r²SCAN is typically 20 to 30% too narrow, by our tests."], "structure": {"cell": {"a": 5.264, "b": 8.531, "c": 8.355, "beta": 112.83}, "sites": [["Li", "4e", 0.0821, 0.0362, 0.333], ["I", "4e", 0.3523, 0.7048, 0.5702], ["O", "4e", 0.1313, 0.6287, 0.0208], ["O", "4e", 0.2469, 0.5787, 0.3873], ["O", "4e", 0.3032, 0.2339, 0.3724], ["O", "4e", 0.3283, 0.6024, 0.7481]], "relaxed_in": "r²SCAN", "starting_structure": "a measured one from the Crystallography Open Database"}, "values": {"mean_charges_e": {"Li": 0.92, "I": 3.44, "O": -1.09}, "mean_basin_volumes_Å3": {"Li": 3.2, "I": 12.2, "O": 17.6}}, "ground_state": {"method": "r²SCAN", "program": "our DFT code", "energy_above_hull_meV_per_atom": 151, "magnetic_order": "none"}, "run_times": {"this_property": ["Our DFT code, r²SCAN single point with Bader charges (24 atoms, 120 k-points): 12 s on 16 vCPUs (AMD EPYC)."]}}